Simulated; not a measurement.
{"formula": "ScRu2Ga", "space_group": "Fm-3m", "property": "orbital make-up of the electronic states", "method": {"name": "r²SCAN, with Löwdin's projections of the states", "program": "our DFT code", "known_error": "In our tests on 61 crystals, our DFT code and VASP agreed within 0.05 eV on a centre and 1 point on a share nine times in ten, but another choice of orbitals often changes a share by 10 to 60% of itself, and typically moves a centre by 0.1 eV, or by 0.3 for an early metal's d and 0.7 for a metal's p."}, "notes": ["Our DFT code projects the states on free atoms' orbitals, made orthogonal by Löwdin's method, and our own script averages over energy, so counts and shares are approximate.", "A shell's centre is the mean energy of the middle 80% of its filled states, over all its element's atoms, and its marks are the means around their 10% and 90% points. Its count includes its share of the bonds, so a formally empty shell has one too.", "Energies are from the Fermi level, and states are counted down to −12 eV, or −17 for Sc 3d, Ga 4s and Ga 4p. A shell may have gaps between its marks, so its centre is a mean and needn't be a level. Weight in a distant band can pull a mark far out, and the centre too.", "Densities of states are of both spins, and are converged to about 5%, except beside narrow peaks and in dips. Those at the Fermi level are averaged over about 0.1 eV, so beside a steep edge they take in its tail.", "The rest of the states lies in shells that aren't named, such as most elements' outer s, or in no orbital, as between the atoms. Most metals' empty p shells aren't projected on, so their neighbours' counts and shares take in part of that weight.", "The d shell of Sc is wide enough to take in part of the neighbours' states, so its weight in the filled states and at the Fermi level can be too high."], "values": {"filled_shells": {"Sc 3d": {"electrons_per_atom": 1.8, "centre_eV": -2.1, "lower_mark_eV": -5.0, "upper_mark_eV": -0.5}, "Ru 4d": {"electrons_per_atom": 7.5, "centre_eV": -1.77, "lower_mark_eV": -3.7, "upper_mark_eV": -0.4}, "Ga 4s": {"electrons_per_atom": 1.1, "centre_eV": -7.08, "lower_mark_eV": -7.9, "upper_mark_eV": -3.4}, "Ga 4p": {"electrons_per_atom": 2.2, "centre_eV": -3.13, "lower_mark_eV": -4.5, "upper_mark_eV": -1.0}}, "states_at_the_fermi_level_per_eV_per_atom": 1.13, "mean_states_per_eV_per_atom_in_ranges_from_the_fermi_level": {"−1.5 to 0 eV": 1.41, "−0.3 to 0 eV": 1.14, "0 to 0.3 eV": 0.92, "0 to 1.5 eV": 0.33}, "shares_at_the_fermi_level_percent": {"Ru 4d": 70, "Sc 3d": 8, "Ga 4p": 7, "Ga 4s": 6, "the rest": 8}, "states_at_the_fermi_level_per_eV_per_atom_of_its_element": {"Sc 3d": 0.38, "Ru 4d": 1.59, "Ga 4s": 0.26, "Ga 4p": 0.31}}, "structure": {"cell": {"a": 6.186}, "sites": [["Sc", "4a", 0, 0, 0], ["Ru", "8c", 0.25, 0.25, 0.25], ["Ga", "4b", 0.5, 0.5, 0.5]], "relaxed_in": "r²SCAN", "starting_structure": "a calculated one from the Open Quantum Materials Database"}, "ground_state": {"method": "r²SCAN", "program": "our DFT code", "energy_above_hull_meV_per_atom": 55, "magnetic_order": "none"}, "notes_on_the_results": {"notes": ["Within 1.5 eV of the Fermi level the density of states, per eV and atom and averaged over about 0.1 eV, is highest (1.99) at −1.15 eV. It stays above half of that from −1.38 to +0.13 eV. Within 1.5 eV of the Fermi level it is lowest (0.036) at +1.40 eV.", "The remaining notes are on the crystal's structure and ground state.", "The crystal lies 55 meV per atom above another structure of this formula, one from OQMD in space group P4/mmm."]}, "run_times": {"this_property": ["Our DFT code, r²SCAN single point with density of states (4 atoms, 10×10×10 k-mesh, 18×18×18 k-mesh for the density of states): 25 s on 4 vCPUs (Intel Xeon)."]}}